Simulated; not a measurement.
{"formula": "HfV5Ga6", "space_group": "Cmmm", "property": "plasma frequency and Fermi velocity", "method": {"name": "r²SCAN", "program": "The DFT code and BoltzTraP2 26.3.1", "known_error": "In our tests on 28 metals, its plasma frequencies missed the measured ones by 13% in the median and were mostly too high, most of all in the magnets Fe and FeSn, at 1.7 and 2.6 times the measured."}, "notes": ["BoltzTraP2 interpolated the bands from 1836 irreducible k-points. The sums over the Fermi surface are at 300 K, without spin–orbit coupling. The plasma frequency is Drude's, unscreened. All electrons are taken to have one mean free path λ, which isn't calculated. Correlations that make electrons heavier are left out.", "These are the figures of the magnetic order that is given, and can change much with that order.", "The remaining notes are on the crystal's structure and ground state.", "r²SCAN's large moments on V made several metals' volumes over 5% too large in our tests."], "caution": "The crystal's structure or ground state is in some doubt; see the notes after the results.", "values": {"plasma_frequency_eV": 2.99, "rms_fermi_velocity_1e5_m_per_s": 3.58, "resistivity_times_mean_free_path_1e-16_ohm_m2": 21.2, "lowest_plasma_frequency_eV": 2.23, "highest_plasma_frequency_eV": 3.82, "resistivity_times_mean_free_path_along_best_axis_1e-16_ohm_m2": 13.9, "resistivity_times_mean_free_path_along_worst_axis_1e-16_ohm_m2": 36.5}, "structure": {"cell": {"a": 3.946, "b": 11.576, "c": 7.865}, "sites": [["Hf", "2a", 0, 0, 0], ["V", "2d", 0, 0, 0.5], ["V", "4i", 0, 0.3211, 0], ["V", "4j", 0, 0.3306, 0.5], ["Ga", "4l", 0, 0.5, 0.2555], ["Ga", "8n", 0, 0.1678, 0.256]], "relaxed_in": "r²SCAN", "starting_structure": "a calculated one from the Alexandria database"}, "ground_state": {"method": "r²SCAN", "program": "dft", "energy_above_hull_meV_per_atom": 67, "magnetic_order": "antiferromagnetic"}, "notes_on_the_results": {"notes": ["The plasma frequency is 3.82 eV along c, 2.69 along a and 2.23 along b, with a root mean square of 2.99. On their own k-mesh, these sums have 0.40 states per eV and atom at the Fermi level.", "The resistivity times λ is 13.9 × 10⁻¹⁶ Ω m² along c, 23.7 along a and 36.5 along b, with a harmonic mean of 21.2.", "The remaining notes are on the crystal's structure and ground state.", "Only some starts reach its moments, and DFT often gives such a metal moments that the real one lacks, so this one's may not be real."]}, "run_times": {"this_property": ["r²SCAN single point with band energies, 13 runs (24 atoms, 270 k-points, spin-polarised): from 36 s (bands at 50 k-points) to 7.8 min (bands at 320 k-points) on 16 vCPUs, summing to 44 min.", "BoltzTraP2, band interpolation and Boltzmann transport, 5 runs (24 atoms, 24 bands): from 5 s (50 irreducible k-points) to 32 s (1,836 irreducible k-points) on 4 vCPUs (AMD EPYC), summing to 54 s.", "Together these used 12 vCPU-hours."]}}